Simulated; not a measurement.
{"formula": "Pd4Pt5Cu", "space_group": "P4/mmm", "property": "optical response and colour of a metal", "method": {"name": "r²SCAN", "program": "dft", "known_error": "In our tests on 21 metals, its reflectance near 633 nm missed the measured one by 4 percentage points in the median, but by 19 to 28 in copper, TiN and AuAl₂, and in an earlier test by 38 in VN."}, "notes": ["The spectrum is that of independent particles, without local fields or spin–orbit coupling. The free electrons' damping isn't calculated, but taken as 0.1 eV. The transitions between bands are smeared by 0.1 eV, and their lifetimes, which would smooth peaks and dips, are left out.", "A reflectance is a flat surface's at normal incidence, and the colour is that of its mirror reflection in daylight. They and ε are means over polarisations. The film is free-standing and has that mean ε, and the sunlight is AM1.5G. The sphere is far smaller than the wavelength, and a value for a range is a mean over photon energy.", "These are the figures of the magnetic order that is given, and can change much with that order. The plasma energy and colour can be far off if the moments are false.", "The lowest plasmon is taken as the first energy at which ε₁ rises through zero with an ε₂ under 2, or under 5 if that zero is sharp."], "caution": "The crystal's structure or ground state is in some doubt; see the notes after the results.", "structure": {"cell": {"a": 2.761, "c": 19.345}, "sites": [["Pd", "2g", 0, 0, 0.102], ["Pd", "2g", 0, 0, 0.3058], ["Pt", "1c", 0.5, 0.5, 0], ["Pt", "2h", 0.5, 0.5, 0.2038], ["Pt", "2h", 0.5, 0.5, 0.4085], ["Cu", "1b", 0, 0, 0.5]], "relaxed_in": "r²SCAN", "starting_structure": "a calculated one from the Alexandria database"}, "values": {"unscreened_plasma_energy_of_free_electrons_eV": 6.57, "least_unscreened_plasma_energy_over_polarisations_eV": 5.77, "polarisation_of_plasmon_and_onset": "across c", "lowest_plasmon_eV": null, "interband_onset_eV": null, "reflectance_percent": {"450 nm": 68, "550 nm": 73, "633 nm": 77, "650 nm": 77}, "permittivity_at_633_nm": {"ε1": -21, "ε2": 20}, "interband_ε2": {"0.5 eV": 108, "0.75 eV": 65, "1 eV": 48, "1.25 eV": 37, "1.5 eV": 30, "2 eV": 19, "3 eV": 11, "5 eV": 4.3}, "plasmonic_quality_−ε1/ε2_at_633_nm": 1.1, "colour_CIELAB": {"L*": 89, "a*": 1, "b*": 5, "C*": 5}, "sunlight_absorbed_by_an_opaque_piece_percent": 22, "daylight_through_a_10_nm_film_percent": 20, "width_of_hyperbolic_range_eV": 0.0, "absorption_of_a_small_sphere_in_water_um2_per_um3": {"400 to 700 nm": 13, "700 to 1350 nm": 2.3}, "mean_interband_ε2_from_800_to_2500_nm": 52}, "ground_state": {"method": "r²SCAN", "program": "dft", "energy_above_hull_meV_per_atom": 21, "magnetic_order": "ferromagnetic", "kind_of_order_is_decided_in_this_method": false}, "notes_on_the_results": {"notes": ["The free electrons' plasma energy is 6.57 eV (6.9 across c and 5.8 along c). The plasmon is given for light polarised across c, where the crystal conducts best. That polarisation's ε₁ first rises through zero at 7.62 eV, but with an ε₂ of 2.9 that is too damped to count as a plasmon. With such a loss a zero counts only if its width is under a fifth of its energy, and this one's width is 3.97 eV. That polarisation has no plasmon up to 24 eV.", "For light polarised across c, the ε₂ of the transitions between bands is already over 1 at 0.3 eV, the lowest energy that is looked at, so no onset is given.", "The absorption of a small sphere of it in water has no strong, clear peak between 0.5 and 5 eV, but rises to 119 μm² per μm³ by 5 eV. The sphere's plasmon needs ε₁ near −3.5 and a small ε₂.", "From 7.20 eV to 7.62 eV, ε₁ is negative for one polarisation and positive for another. But to count as hyperbolic it has to be larger in size than ε₂ in both, and no such range is 0.05 eV wide. Within that stretch it comes nearest at 7.42 eV, where ε is −0.18 + 3.1i across c and 0.18 + 2.9i along c.", "The remaining notes are on the crystal's structure and ground state.", "The magnetic order is undecided, since the lowest states are too close to rank with confidence. DFT often gives a metal weak moments that the real one lacks, so this one's may not be real.", "The moments vanish in a run with spin–orbit coupling, so the magnetic order that is given may exist only without it."]}, "run_times": {"this_property": ["r²SCAN single point with independent-particle optics (10 atoms, 676 k-points, 338-point k-mesh for the optics, 187 bands, k·p interpolation between the k-points, spin-polarised): 95 s on 16 vCPUs (AMD EPYC)."]}}